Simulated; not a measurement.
{"formula": "CoGa2Br6Cl2", "space_group": "C2/m", "property": "effective masses", "method": {"name": "r²SCAN+U+rVV10 without spin–orbit coupling or phonons, as the bare bands' conductivity masses, averaged over each edge's carriers at 300 K", "program": "The DFT code and BoltzTraP2 26.3.1"}, "notes": ["A carrier's mass is the harmonic mean over directions.", "The distance to the next band is the least at one k-point, among the states within 0.1 eV of the edge.", "The moments are held in their order, which a real crystal may have lost at 300 K. Another order, even of nearly the same energy, can halve or double a heavy mass.", "Values are capped at 50 mₑ. A heavier mass is only rough, and the interpolation's noise can make it far too light.", "These masses can depend strongly on the U, and with the same U two codes differed by a quarter in one of our tests. Real carriers in such a crystal may hop as small polarons, which are left out.", "The remaining notes are on the crystal's structure and ground state.", "In our tests on five chlorides and bromides, the gap in r²SCAN with a U was up to 1.5 eV too narrow.", "r²SCAN+U+rVV10 can choose the wrong magnetic order, or give one to a crystal that really has none."], "caution": "Some of these results are doubtful; see the notes after them.", "values": {"electron_mass_mₑ": "over 50", "electron_masses_by_direction_mₑ": {"along b": "over 50", "at 22° from c": "over 50", "along [101]": "over 50"}, "electron_density_of_states_mass_mₑ": 23, "effective_density_of_conduction_states_at_300_K_per_cm3": 2.7e+21, "distance_to_the_next_conduction_band_of_its_spin_eV": 0.34, "hole_mass_mₑ": 3.3, "hole_masses_by_direction_mₑ": {"at 2° from [10−1]": 2.0, "along b": 3.6, "at 24° from the normal to the ab plane": 7.3}, "hole_density_of_states_mass_mₑ": 3.3, "effective_density_of_valence_states_at_300_K_per_cm3": 1.5e+20, "distance_to_the_next_valence_band_of_its_spin_eV": 0.0}, "structure": {"cell": {"a": 12.12, "b": 8.802, "c": 6.032, "beta": 96.12}, "sites": [["Co", "2a", 0, 0, 0], ["Ga", "4i", 0.1943, 0, 0.6343], ["Br", "4i", 0.3803, 0, 0.7411], ["Br", "8j", 0.0962, 0.2039, 0.7741], ["Cl", "4i", 0.1739, 0, 0.2637]], "relaxed_in": "r²SCAN+U+rVV10 (U = 2.3 eV on Co)", "starting_structure": "a calculated one from the Open Quantum Materials Database"}, "ground_state": {"method": "r²SCAN+U+rVV10", "program": "dft", "energy_above_hull_meV_per_atom": 7, "magnetic_order": "antiferromagnetic"}, "notes_on_the_results": {"notes": ["Electrons: 940 mₑ along b, 1400 at 22° from c and 2800 along [101], with a harmonic mean of 1400. Their density-of-states mass, with all bands and valleys, is 22.5 mₑ. At the edge's own wavevector, the next band of its spin lies 0.41 eV higher. Among the states within 0.1 eV of the edge, that vertical distance falls to about 0.34 eV.", "The magnetic cell is twice as large as the crystal's primitive cell. That folds the bands, so the next band can be the same one, brought from another wavevector."], "on_the_method": {"known_error": "We have no test on magnets or on bands as narrow as its electrons' and holes', whose masses depend strongly on the functional and the U, and whose real carriers often hop as small polarons."}}, "run_times": {"this_property": ["r²SCAN+U+rVV10 single point with band energies, 6 runs (22 atoms, 72 k-points, spin-polarised): from 25 s (bands at 1 k-point) to 3.4 min (bands at 224 k-points) on 16 vCPUs (Intel Xeon), summing to 11 min.", "BoltzTraP2, band interpolation and Boltzmann transport (22 atoms, 24 bands, 483 irreducible k-points): 10 s on 4 vCPUs (Intel Xeon).", "Together these used 2.8 vCPU-hours."]}}